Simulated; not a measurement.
{"formula": "CuSe", "space_group": "P6_3/mmc", "property": "the band gap as a Kohn–Sham gap plus an explicit derivative discontinuity", "method": {"name": "the GLLB-SC potential, starting from the crystal as relaxed in r²SCAN", "program": "GPAW 26.7.0", "run_in": "GLLB-SC", "in_general": "Kuisma and colleagues' potential (2010) models exact exchange, and jumps when an electron is added. It runs self-consistently on the ground state's structure, in any antiferromagnetic order, without spin–orbit coupling. Against measured gaps (Tran and Blaha's list, 2017), at measured cells, ours err by 0.35 eV without bias for 29 common s–p semiconductors. They average 0.8 eV too high for 19 wide-gap insulators, and 0.9 too low for four copper(I) compounds. GPAW gives the levels and the discontinuity, and our own scripts find the band edges. Any check in JDFTx uses pseudopotentials from an atomic solver of our own, since it can't read GPAW's files."}, "structure": {"cell": {"a": 3.985, "c": 17.352}, "sites": [["Cu", "2c", "1/3", "2/3", 0.25], ["Cu", "4f", "1/3", "2/3", 0.6078], ["Se", "2d", "1/3", "2/3", 0.75], ["Se", "4e", 0, 0, 0.0693]], "relaxed_in": "r²SCAN", "starting_structure": "a calculated one from the Materials Project"}, "values": {"band_gap_in_GLLB-SC_in_eV": 0, "excess_of_the_least_direct_gap_over_the_band_gap_in_GLLB-SC_in_eV": null}, "notes_on_the_results": {"notes": ["Band gap in GLLB-SC, by GPAW, on the structure that r²SCAN gave: none, so it is a metal. It was run without spin, as the ground state has no moments, so a gap that needs moments, as a Mott insulator's does, would be missed.", "With no gap between the Kohn–Sham levels, there is no derivative discontinuity to add.", "Band gap in r²SCAN itself, by our DFT code in the ground state: none, so it is a metal."]}, "run_times": {"this_calculation": ["GPAW, GLLB-SC ground state and band-edge search (12 atoms, 128 k-points): 2.0 min on 16 vCPUs (Intel Xeon)."]}}